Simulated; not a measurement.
{"formula": "GaTiV2O6", "space_group": "R3", "property": "effective masses", "method": {"name": "r²SCAN+U without spin–orbit coupling or phonons, as the bare bands' conductivity masses, averaged over each edge's carriers at 300 K", "program": "The DFT code and BoltzTraP2 26.3.1"}, "notes": ["A carrier's mass is the harmonic mean over directions.", "The distance to the next band is the least at one k-point, among the states within 0.1 eV of the edge.", "The moments are held in their order, which a real crystal may have lost at 300 K. Another order, even of nearly the same energy, can halve or double a heavy mass.", "Values are capped at 50 mₑ. A heavier mass is only rough, and the interpolation's noise can make it far too light.", "These masses can depend strongly on the U, and with the same U two codes differed by a quarter in one of our tests. Real carriers in such a crystal may hop as small polarons, which are left out.", "The remaining notes are on the crystal's structure and ground state.", "In our tests on oxides, the gap in r²SCAN with a U missed measured ones by 0.5 eV on average, and was about as often too wide as too narrow.", "r²SCAN+U can choose the wrong magnetic order, or give one to a crystal that really has none."], "caution": "Some of these results are doubtful; see the notes after them.", "values": {"electron_mass_mₑ": 6.1, "electron_masses_by_direction_mₑ": {"in the ab plane": 4.3, "along c": 44}, "electron_density_of_states_mass_mₑ": 5.8, "effective_density_of_conduction_states_at_300_K_per_cm3": 3.5e+20, "distance_to_the_next_conduction_band_of_its_spin_eV": 0.5, "hole_mass_mₑ": 11, "hole_masses_by_direction_mₑ": {"in the ab plane": 8.0, "along c": "over 50"}, "hole_density_of_states_mass_mₑ": 11, "effective_density_of_valence_states_at_300_K_per_cm3": 8.7e+20, "distance_to_the_next_valence_band_of_its_spin_eV": 0.07}, "structure": {"cell": {"a": 5.056, "c": 13.846}, "sites": [["Ga", "3a", 0, 0, 0], ["Ti", "3a", 0, 0, 0.4986], ["V", "3a", 0, 0, 0.2951], ["V", "3a", 0, 0, 0.7943], ["O", "9b", 0.0275, 0.6794, 0.5624], ["O", "9b", 0.0431, 0.3583, 0.0597]], "relaxed_in": "r²SCAN+U (U = 1.4 eV on Ti and 1 eV on V)", "starting_structure": "a calculated one from the Alexandria database"}, "ground_state": {"method": "r²SCAN+U", "program": "dft", "energy_above_hull_meV_per_atom": 62, "magnetic_order": "antiferromagnetic"}, "notes_on_the_results": {"notes": ["Holes: 7.95 mₑ in the ab plane and 90 along c, with a harmonic mean of 11.4. Their density-of-states mass, with all bands and valleys, is 10.6 mₑ. At the edge's own wavevector, the next band of its spin lies 0.09 eV lower. Among the states within 0.1 eV of the edge, that vertical distance falls to about 0.07 eV.", "The gap of these bands, 0.52 eV, is well under HSE06's, 1.29, but HSE06 can overstate the gaps of such compounds, so either may be the nearer.", "The real crystal may be a metal, without these band edges.", "The magnetic cell is twice as large as the crystal's primitive cell. That folds the bands, so the next band can be the same one, brought from another wavevector."], "on_the_method": {"known_error": "We have no test on magnets or on bands as narrow as its electrons' and holes', whose masses depend strongly on the functional and the U, and whose real carriers often hop as small polarons."}}, "run_times": {"this_property": ["r²SCAN+U single point with band energies, 5 runs (20 atoms, 256 k-points, spin-polarised): from 15 s (bands at 1 k-point) to 1.8 min (bands at 320 k-points) on 16 vCPUs (AMD EPYC), summing to 4.5 min.", "BoltzTraP2, band interpolation and Boltzmann transport (20 atoms, 8 bands, 92 irreducible k-points): 5 s on 4 vCPUs (Intel Xeon).", "Together these used 72 vCPU-minutes."]}}